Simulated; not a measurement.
{"formula": "CuAl2Cr3S8", "space_group": "R3m", "property": "electric field gradients and quadrupole couplings", "method": {"name": "r²SCAN", "program": "dft", "known_error": "In our tests on 74 crystals, none a known magnet or with a U, 83 quadrupole couplings lay typically 10% from the measured ones, but small ones can be far off, and in four salts with nearly degenerate d orbitals Fe's Mössbauer splittings were mostly 1.6 to 3 times too large."}, "notes": ["The gradients are for atoms at rest. Vzz is the tensor's principal value of largest size. A coupling is the size of eQVzz/h, for the isotope's tabulated quadrupole moment Q (Stone, IAEA, INDC(NDS)-0833, 2021). A site's number counts its element's sites in the structure's order.", "The remaining notes are on the crystal's structure and ground state.", "r²SCAN can choose the wrong magnetic order, or give one to a crystal that really has none."], "caution": "Some of these results are doubtful; see the notes after them.", "values": {"sites": {"Cu": {"Vzz_1e21_V_per_m2": -0.29, "asymmetry": 0.45, "Vzz_axis": "along c (towards a neighbouring S)", "isotope": "63Cu", "quadrupole_coupling_size_MHz": 1.53, "highest_NQR_line_MHz": 0.788}, "Al1": {"Vzz_1e21_V_per_m2": 0.061, "asymmetry": 0.53, "isotope": "27Al", "quadrupole_coupling_size_MHz": 0.217, "highest_NQR_line_MHz": 0.062}, "Al2": {"Vzz_1e21_V_per_m2": 0.28, "asymmetry": 0.05, "isotope": "27Al", "quadrupole_coupling_size_MHz": 1.0, "highest_NQR_line_MHz": 0.3}, "Cr": {"Vzz_1e21_V_per_m2": 0.43, "asymmetry": 0.95, "isotope": "53Cr", "quadrupole_coupling_size_MHz": 1.58, "highest_NQR_line_MHz": 0.9}, "S1": {"Vzz_1e21_V_per_m2": 5.02, "asymmetry": 0.0, "isotope": "33S", "quadrupole_coupling_size_MHz": 8.43, "highest_NQR_line_MHz": 4.21}, "S2": {"Vzz_1e21_V_per_m2": 1.04, "asymmetry": 0.05, "isotope": "33S", "quadrupole_coupling_size_MHz": 1.74, "highest_NQR_line_MHz": 0.87}, "S3": {"Vzz_1e21_V_per_m2": -1.84, "asymmetry": 0.73, "isotope": "33S", "quadrupole_coupling_size_MHz": 3.08, "highest_NQR_line_MHz": 1.67}, "S4": {"Vzz_1e21_V_per_m2": 5.16, "asymmetry": 0.06, "isotope": "33S", "quadrupole_coupling_size_MHz": 8.66, "highest_NQR_line_MHz": 4.33}}}, "structure": {"cell": {"a": 7.019, "c": 17.247}, "sites": [["Cu", "3a", 0, 0, 0], ["Al", "3a", 0, 0, 0.2509], ["Al", "3a", 0, 0, 0.6333], ["Cr", "9b", 0.1707, 0.8293, 0.4584], ["S", "3a", 0, 0, 0.3826], ["S", "3a", 0, 0, 0.8678], ["S", "9b", 0.1571, 0.8429, 0.713], ["S", "9b", 0.1775, 0.8225, 0.2082]], "relaxed_in": "r²SCAN", "starting_structure": "a calculated one from the Materials Project"}, "ground_state": {"method": "r²SCAN", "program": "dft", "energy_above_hull_meV_per_atom": 0, "magnetic_order": "antiferromagnetic"}, "notes_on_the_results": {"notes": ["By Löwdin's projections, Cu's d orbitals hold 9.76 electrons, and dxy + dx²−y² − (dxz + dyz)/2 − dz² is 0.00, with z along the axis of Vzz. These counts move charge from anions to cations, so they compare only between sites with like neighbours, and to about 0.03 electron. A positive imbalance makes Vzz more positive, but uneven p orbitals, which aren't counted, often outweigh it.", "The gradients are those of the magnetic state, whose order, uneven filling of the orbitals or slight distortion can give a site a gradient or an asymmetry that the structure's symmetry forbids. Where it makes a site's atoms differ, the largest is given. Vzz runs from +0.29 to +0.43 at Cr and from −1.84 to −1.75 at S3. An NQR line leaves out the hyperfine field of that order, which would split it.", "Where the asymmetry is near 1, Vzz's sign and axis say little.", "The remaining notes are on the crystal's structure and ground state.", "Without a U, the gap in r²SCAN of a compound with moments on an open d shell can be several times too narrow."]}, "run_times": {"this_property": ["r²SCAN single point with electric field gradients (28 atoms, 108 k-points, spin-polarised): 70 s on 16 vCPUs (AMD EPYC).", "r²SCAN single point (28 atoms, 108 k-points, spin-polarised): 1.7 min on 16 vCPUs (AMD EPYC).", "Together these used 46 vCPU-minutes."]}}